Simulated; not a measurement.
{"formula": "ThNiSi", "space_group": "I4_1md", "property": "electric field gradients and quadrupole couplings", "method": {"name": "r²SCAN", "program": "our DFT code", "known_error": "In our tests on 74 crystals, 83 quadrupole couplings of various elements lay typically 10% from the measured ones, and within 25% four times in five, though small ones can be far off."}, "notes": ["The gradients are for atoms at rest. Vzz is the tensor's principal value of largest size. A coupling is the size of eQVzz/h, for the isotope's tabulated quadrupole moment Q (Stone, IAEA, INDC(NDS)-0833, 2021).", "Spin–orbit coupling is left out, which can move the gradients at and beside Th. In our tests it moved some heavy elements' by next to nothing, and Bi's in Bi₂Se₃ by over half.", "The gradient at Ni is less sure than the known error says. In our repeats of gradients over 0.3 × 10²¹ V/m² that passed our other checks, our DFT code's and VASP's sizes differed by over a quarter at 17 of 48 sites of Ni and 12 of 44 of Ir, against 4% of all others.", "We haven't compared a gradient at Th with measurement, so the known error doesn't cover it."], "caution": "Some of these results are doubtful; see the notes after them.", "structure": {"cell": {"a": 4.085, "c": 13.956}, "sites": [["Th", "4a", 0, 0, 0], ["Ni", "4a", 0, 0, 0.4104], ["Si", "4a", 0, 0, 0.5801]], "relaxed_in": "r²SCAN", "starting_structure": "a calculated one from the Materials Project"}, "values": {"sites": {"Th": {"Vzz_1e21_V_per_m2": -14.2, "asymmetry": 0.11, "isotope": "229Th", "quadrupole_coupling_size_MHz": 1065, "highest_NQR_line_MHz": 319}, "Ni": {"Vzz_1e21_V_per_m2": 7.74, "asymmetry": 0.04, "Vzz_axis": "at right angles to c", "isotope": "61Ni", "quadrupole_coupling_size_MHz": 30.3, "highest_NQR_line_MHz": 15.2}, "Si": {"Vzz_1e21_V_per_m2": 0.9, "asymmetry": 0.61}}}, "ground_state": {"method": "r²SCAN", "program": "our DFT code", "energy_above_hull_meV_per_atom": 0, "magnetic_order": "none"}, "notes_on_the_results": {"notes": ["Among the atoms of Ni, Vzz lies along 2 different directions.", "By Löwdin's projections, Ni's d orbitals hold 8.83 electrons, and dxy + dx²−y² − (dxz + dyz)/2 − dz² is −0.05, with z along the axis of Vzz. These counts move charge from anions to cations, so they compare only between sites with like neighbours, and to about 0.03 electron. A positive imbalance makes Vzz more positive, but uneven p orbitals, which aren't counted, often outweigh it.", "At Th and Si, a coarser mesh of k-points may change the gradient by up to a quarter, or by 0.04 × 10²¹ V/m² where it is small."]}, "run_times": {"this_property": ["Our DFT code, r²SCAN single point with electric field gradients (6 atoms, 3,200 k-points): 18 s on 16 vCPUs (AMD EPYC).", "Our DFT code, r²SCAN single point with electric field gradients (6 atoms, 1,728 k-points): 35 s on 4 vCPUs (AMD EPYC).", "Our DFT code, r²SCAN single point (6 atoms, 800 k-points): 27 s on 4 vCPUs (AMD EPYC).", "Together these used 8.9 vCPU-minutes."]}}